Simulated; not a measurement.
{"formula": "Cs2Al2O(PO4)2", "space_group": "P-1", "property": "surface energy and band edges", "of": {"face": "(1 -1 1)", "termination": "O, with O at 0.46 Å and AlO at 1.01 Å beneath it as cut"}, "method": {"name": "r²SCAN on a slab, with HSE06 for the band edges that are marked so", "program": "dft", "known_error": "In our tests on ten faces, ionisation energies were on average 0.4 eV off in HSE06 and 0.8 in r²SCAN, and up to 1.1 and 1.7 too low (MgO), and seven faces' affinities 0.3 and 0.4 eV off on average, and up to 0.9 and 1.2; the surface energy is untested."}, "notes": ["The cut parts groups that share a corner in the crystal, and leaves the bridging O on only one of them. Such a face may bond again in a way that wasn't found, and lie much lower.", "The band edges are the crystal's own, and leave out the face's states in the gap.", "The cut breaks 11.3 Cs–O (2.99 to 3.72 Å) and 2.8 Al–O (1.76 Å) bonds per nm², for the two new faces together.", "The slab is bare and stoichiometric. A learned potential (PET-OMat) chose its cut and starting positions, from which r²SCAN relaxed it, with its middle held. A reconstruction may have been missed.", "The remaining notes are on the crystal's structure and ground state.", "The gap in r²SCAN is typically 20 to 30% too narrow, by our tests."], "caution": "Some of these results are doubtful; see the notes after them.", "values": {"surface_energy_J_per_m2": 0.43, "ionisation_energy_eV": 7.58, "electron_affinity_eV": 1.82, "ionisation_energy_hse06_eV": 8.43, "electron_affinity_hse06_eV": 1.62, "gap_at_face_eV": 5.32, "filled_surface_states_above_valence_top_eV": 0.44, "tensile_surface_stress_averaged_over_directions_N_per_m": 0.2, "outer_atoms_move_out_from_slab_middle_A": {"O": -1.04}}, "structure": {"cell": {"a": 4.928, "b": 7.148, "c": 8.073, "alpha": 96.43, "beta": 106.9, "gamma": 108.73}, "sites": [["Cs", "2i", 0.2278, 0.7983, 0.6504], ["Al", "2i", 0.1525, 0.2362, 0.969], ["P", "2i", 0.384, 0.6488, 0.2256], ["O", "1a", 0, 0, 0], ["O", "2i", 0.0893, 0.696, 0.2002], ["O", "2i", 0.2804, 0.4143, 0.1724], ["O", "2i", 0.4001, 0.2643, 0.5876], ["O", "2i", 0.4805, 0.2605, 0.9125]], "relaxed_in": "r²SCAN", "starting_structure": "a calculated one from the Materials Project", "slab": {"atoms": 75, "thickness_A": 17.8, "surface_cell": {"a": 7.26, "b": 10.17, "gamma": 72.9}}}, "ground_state": {"method": "r²SCAN", "program": "dft", "energy_above_hull_meV_per_atom": 0, "magnetic_order": "none"}, "notes_on_the_results": {"notes": ["Relaxing moves O atoms by up to 2.6 Å, so the values are of a face that has rearranged, and may no longer end as it was cut."]}, "run_times": {"this_property": ["The learned potential PET-OMat, first guess at the structure, which DFT may not use (15 atoms): 9 s on 4 vCPUs (Intel Xeon).", "The learned potential PET-OMat, screening and relaxations of candidate slabs, 3 runs (at most 128 atoms): from 3.1 min (1 face) to 19 min (14 faces) on 16 vCPUs (AMD EPYC), summing to 31 min.", "r²SCAN relaxation in a fixed cell, 6 runs (cell with vacuum): from 20 s (30 atoms, 12 k-points, 8 steps) to 50 s (75 atoms, 6 k-points, 8 steps) on 16 vCPUs (AMD EPYC), summing to 3.6 min.", "r²SCAN single point, 8 runs (cell with vacuum): from 11 s (30 atoms, 15 k-points) to 28 s (75 atoms, 9 k-points) on 16 vCPUs (AMD EPYC), summing to 2.3 min.", "r²SCAN single point, 4 runs: from 9 s (15 atoms, 42 k-points) to 19 s (30 atoms, 6 k-points, cell with vacuum) on 4 vCPUs (AMD EPYC), summing to 51 s.", "r²SCAN single point with band energies, 3 runs (cell with vacuum): from 46 s (45 atoms, 15 k-points, bands at 29 k-points) to 65 s (75 atoms, 9 k-points, bands at 20 k-points) on 16 vCPUs (AMD EPYC), summing to 2.8 min.", "r²SCAN single point with band energies, 2 runs (15 atoms, bands at 1 k-point): 8 s (24 k-points) and 9 s (32 k-points) on 4 vCPUs (AMD EPYC).", "HSE06 single point with band energies (15 atoms, 24 k-points, bands at 2 k-points): 13 s on 16 vCPUs (AMD EPYC).", "HSE06 single point, 3 runs (cell with vacuum): from 26 s (30 atoms, 6 k-points) to 54 s (45 atoms, 4 k-points) on 16 vCPUs (AMD EPYC), summing to 2.1 min.", "Together these used 11 vCPU-hours.", "These runs were for 3 cuts of its faces together."]}}